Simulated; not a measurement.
{"formula": "Y3SbO7", "space_group": "Cmcm", "property": "effective masses", "method": {"name": "r²SCAN without spin–orbit coupling or phonons, as the bare bands' conductivity masses, averaged over each edge's carriers at 300 K", "program": "The DFT code and BoltzTraP2 26.3.1", "known_error": "In our tests against HSE06 with spin–orbit coupling, r²SCAN's mean masses were 8% off for the electrons of 12 semiconductors and 13% off for the holes of nine, which were mostly too light."}, "notes": ["A carrier's mass is the harmonic mean over directions.", "The distance to the next band is the least at one k-point, among the states within 0.1 eV of the edge.", "Coordinates of k are in the reciprocal axes of the conventional cell.", "The remaining notes are on the crystal's structure and ground state.", "The gap in r²SCAN is typically 20 to 30% too narrow, by our tests."], "caution": "The crystal's structure or ground state is in some doubt; see the notes after the results.", "values": {"electron_mass_mₑ": 0.6, "electron_masses_by_direction_mₑ": {"along a": 0.57, "along c": 0.61, "along b": 0.63}, "electron_density_of_states_mass_mₑ": 0.58, "effective_density_of_conduction_states_at_300_K_per_cm3": 1.1e+19, "conduction_bottom_at": "Γ", "distance_to_the_next_conduction_band_eV": 1.36, "hole_mass_mₑ": 1.6, "hole_masses_by_direction_mₑ": {"along a": 0.81, "along c": 3.0, "along b": 3.1}, "hole_density_of_states_mass_mₑ": 1.9, "effective_density_of_valence_states_at_300_K_per_cm3": 6.3e+19, "valence_top_at": "zone-boundary point k = (0, 1, 0)", "distance_to_the_next_valence_band_eV": 0.13}, "structure": {"cell": {"a": 7.421, "b": 10.495, "c": 7.462}, "sites": [["Y", "4a", 0, 0, 0], ["Y", "8g", 0.2343, 0.2657, 0.25], ["Sb", "4b", 0, 0.5, 0], ["O", "4c", 0, 0.1377, 0.25], ["O", "4c", 0, 0.4321, 0.25], ["O", "4c", 0, 0.8704, 0.25], ["O", "16h", 0.196, 0.3755, 0.53]], "relaxed_in": "r²SCAN", "starting_structure": "a calculated one from the Materials Project"}, "ground_state": {"method": "r²SCAN", "program": "dft", "energy_above_hull_meV_per_atom": 0, "magnetic_order": "none"}, "notes_on_the_results": {"notes": ["The remaining notes are on the crystal's structure and ground state.", "Learned potentials relaxed some other structures of this formula and put them higher, and DFT didn't calculate them, so one may still be lower."]}, "run_times": {"this_property": ["r²SCAN single point with band energies, 5 runs (22 atoms, 36 k-points): from 5 s (bands at 42 k-points) to 45 s (bands at 320 k-points) on 16 vCPUs, summing to 2.5 min.", "BoltzTraP2, band interpolation and Boltzmann transport (22 atoms, 4 bands, 455 irreducible k-points): 3 s on 4 vCPUs (AMD EPYC).", "Together these used 41 vCPU-minutes."]}}